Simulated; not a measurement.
{"formula": "SrCo2Zn3", "space_group": "P6/mmm", "property": "electric field gradients and quadrupole couplings", "method": {"name": "r²SCAN", "program": "dft", "known_error": "In our tests on 74 crystals, none a known magnet or with a U, 83 quadrupole couplings lay typically 10% from the measured ones, but small ones can be far off, and in four salts with nearly degenerate d orbitals Fe's Mössbauer splittings were mostly 1.6 to 3 times too large."}, "notes": ["The gradients are for atoms at rest. Vzz is the tensor's principal value of largest size. A coupling is the size of eQVzz/h, for the isotope's tabulated quadrupole moment Q (Stone, IAEA, INDC(NDS)-0833, 2021).", "The remaining notes are on the crystal's structure and ground state.", "r²SCAN puts the magnetic metals Cr, Fe and Co too low in energy beside many of their compounds, so one that has been made can seem unstable, most of all where that element is among its competing phases.", "r²SCAN can give a metal moments that are too large, or that the real one lacks, and can choose the wrong order."], "caution": "Some of these results are doubtful; see the notes after them.", "values": {"sites": {"Sr": {"Vzz_1e21_V_per_m2": 13.4, "asymmetry": 0.05, "isotope": "87Sr", "quadrupole_coupling_size_MHz": 99.1, "highest_NQR_line_MHz": 16.5}, "Co": {"Vzz_1e21_V_per_m2": 1.23, "asymmetry": 0.3, "Vzz_axis": "along c", "isotope": "59Co", "quadrupole_coupling_size_MHz": 12.5, "highest_NQR_line_MHz": 2.66}, "Zn": {"Vzz_1e21_V_per_m2": 7.92, "asymmetry": 0.31, "isotope": "67Zn", "quadrupole_coupling_size_MHz": 23.4, "highest_NQR_line_MHz": 6.88}}}, "structure": {"cell": {"a": 5.542, "c": 3.865}, "sites": [["Sr", "1a", 0, 0, 0], ["Co", "2c", "1/3", "2/3", 0], ["Zn", "3g", 0.5, 0, 0.5]], "relaxed_in": "r²SCAN", "starting_structure": "a calculated one from the Alexandria database"}, "ground_state": {"method": "r²SCAN", "program": "dft", "energy_above_hull_meV_per_atom": 166, "magnetic_order": "antiferromagnetic", "kind_of_order_is_decided_in_this_method": false}, "notes_on_the_results": {"notes": ["By Löwdin's projections, Co's d orbitals hold 7.88 electrons, and dxy + dx²−y² − (dxz + dyz)/2 − dz² is +0.01, with z along the axis of Vzz. These counts move charge from anions to cations, so they compare only between sites with like neighbours, and to about 0.03 electron. A positive imbalance makes Vzz more positive, but uneven p orbitals, which aren't counted, often outweigh it.", "At Sr and Zn, a coarser mesh of k-points may change the gradient by up to a quarter, or by 0.04 × 10²¹ V/m² where it is small.", "The gradients are those of the magnetic state, whose order, uneven filling of the orbitals or slight distortion can give a site a gradient or an asymmetry that the structure's symmetry forbids. Where it makes a site's atoms differ, the largest is given. Vzz runs from +6.59 to +7.92 at Zn. An NQR line leaves out the hyperfine field of that order, which would split it.", "The remaining notes are on the crystal's structure and ground state.", "The magnetic order is undecided, since the lowest states are too close to rank with confidence.", "In its magnetic order, a distortion strains the crystal by up to 0.9% and shifts atoms by up to 0.03 Å, which is averaged out in the structure that is given."]}, "run_times": {"this_property": ["r²SCAN single point with electric field gradients, 2 runs (12 atoms, spin-polarised): 69 s (420 k-points) and 1.8 min (936 k-points) on 16 vCPUs (Intel Xeon).", "r²SCAN single point (12 atoms, 432 k-points, spin-polarised): 87 s on 16 vCPUs (Intel Xeon).", "Together these used 70 vCPU-minutes."]}}